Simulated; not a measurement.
{"material": "perovskite KNbO₃, as a (001) film at 0% biaxial strain", "wanted": "its permittivity, soft modes and gap, as a capacitor's dielectric", "series": ["perovskite KMO₃, as a (001) film at 0% biaxial strain: M changes", "perovskite KNbO₃, as a (001) film under biaxial strain: the strain changes", "perovskite KNbO₃, as a (hkl) film at 0% biaxial strain: the film's plane changes"], "method": "Plane-wave PAW DFT in VASP 6.6.1 (a patched build, r10), at 0 K and without spin, in a neutral periodic cell, K₄Nb₄O₁₂. It has a cutoff of 600 eV, mostly the GW potentials, a correction for Pulay stress, and 16 k-points, moved a quarter of a step off Γ. The learned potential PET-MAD searched for distortions from 34 shaken starts, in 2 orientations, and PBEsol relaxed its lowest 3 minima and went on from the lowest. Each functional relaxed the atoms and the lattice itself, and went on downhill wherever a vibration at Γ was unstable, alone or with a strain, whose stiffness was taken from the learned potential. So only distortions with this cell's period were tried. The film is a bulk cell with no surfaces, which can stretch and shear out of its plane. Its strain is counted from the stress-free cell's lattice in the same functional, made cubic at its own volume, and is positive in tension. Force constants are by central differences: along all 57 directions in PBEsol, and along the soft and polar ones (11 in r²SCAN+rVV10 and 11 in the LDA) in the others, with PBEsol's between the rest. Optical permittivities and Born charges are by perturbation theory, which VASP doesn't have for meta-GGAs. So each permittivity that is labelled r²SCAN+rVV10 has that functional's structure and forces, but PBEsol's optical part and Born charges on that structure. For fields of 1 MV/cm, the atoms are relaxed at fixed strain under the field's forces on their zero-field Born charges, with the symmetry that the field leaves. Gaps are on a finer mesh through Γ. A hybrid's is for the r²SCAN+rVV10 structure, as PBEsol's gap there plus the hybrid's change from it on a coarse mesh. The dielectric-dependent hybrid is PBE0 with its share of exact exchange set to 1 over PBEsol's mean optical permittivity there.", "definitions": "Permittivities are relative and at fixed strain, for one domain with classical ions at 0 K, and have no part from moving walls, hopping defects or carriers. a, b and c are the conventional axes of the ideal perovskite structure, as this cell deforms them. Where it shears them, values along a, b and c are along the three perpendicular directions that lie nearest to them. A mean is a third of the trace. A numerical range is for every force constant being 0.1 eV/Å² stiffer or softer, and a permittivity is given as over a value where a direction that carries a dipole is too flat to resolve. The permittivity between two fields is the change in electric displacement over the change in field, each applied to the relaxed cell. An axis's soft mode is the lowest transverse vibration that gives at least a tenth of the ions' permittivity along it, or else the one that gives most. Where several give about a tenth, a slight change in the forces can change which that is. Even with no strain, a film's plane can split equal vibrations, and so their share. Vibrations within 5 per cm of each other count as one. A negative frequency is an imaginary one. A polar distortion is one that allows a polarisation which the ions on their ideal sites wouldn't, and may be only a dopant's off-centring. Shifts are from the nearest ideal sites, less the anions' mean shift. Their polarisation has no part from the electrons, and includes that of the atoms that move around a dopant or vacancy, which isn't ferroelectricity. Space groups hold within 0.012 Å, and coordinations are Hoppe's effective ones. A cell's framework is the bonds of the cations on Nb's sites, up to 1.3 times each one's mean length. The cell counts as its phase while it keeps most of the ideal framework's bonds, gains few others, and keeps roughly its shape, so it may be tilted, distorted, or rebuilt around a dopant.", "known_errors": ["Against measurements, where the first method is judged by marks that were set beforehand. In these checks alone, a cell with any polar distortion counts as having a 1/ε of 0, since none of the measured crystals is ferroelectric.", "1/ε of titanates and KTaO₃ at room temperature, in r²SCAN+rVV10, PBEsol and the LDA: 5 values are off by a mean 46%, 61% and 32%, or with signs −43%, −61% and −12% (mark 20%). That misses. Scored again afterwards, with each polar cell's own permittivity: 5 values are off by a mean 36%, 42% and 32%, or with signs −33%, −41% and −12%.", "1/ε of rutile, titanates and BaZrO₃ under 50 K, in r²SCAN+rVV10, PBEsol and the LDA: 6 values are off by a mean 32%, 49% and 31%, or with signs −27%, −49% and −2.7% (mark 20%). That misses.", "1/ε between undoped oxides or their axes, in r²SCAN+rVV10, PBEsol and the LDA: 20 changes are off by 23%, 24% and 26% of their mean size (mark 50%); the sign is right in 20, 20 and 20 of 20 (mark 80%). That passes. Scored again afterwards, with each polar cell's own permittivity: 20 changes are off by 24%, 26% and 26% of their mean size; the sign is right in 20, 19 and 20 of 20.", "Whether a crystal, alloy or strained film is ferroelectric when cold, in r²SCAN+rVV10, PBEsol and the LDA: it's right in 17, 15 and 17 of 19 (mark 80%). That passes.", "Anatase's soft mode under strain, with no measurement on strained rutile, in r²SCAN+rVV10, PBEsol and the LDA: 3 changes are off by 113%, 121% and 62% of their mean size (mark 50%); the sign is right in 3, 3 and 3 of 3 (mark 100%). That misses.", "SrTiO₃'s permittivity between ±1 MV/cm at room temperature, from a fit that is probably extrapolated, and which of two directions in rutile a field lowers more, in r²SCAN+rVV10, PBEsol and the LDA: 1 value is off by 39%, 54% and 17%, or with signs 39%, 54% and 17% (mark 30%); the sign is right in 1, 1 and 1 of 1 (mark 100%). That misses.", "Undoped oxides' soft modes at room temperature, in r²SCAN+rVV10, PBEsol and the LDA: 11 values are off by a mean 17%, 27% and 15%, or with signs −14%, −27% and −9% (mark 15%). That misses.", "Lattice constants from rutile to RuO₂, IrO₂ and SnO₂, in r²SCAN+rVV10, PBEsol and the LDA: 6 changes are off by 10%, 17% and 16% of their mean size (mark 20%); the sign is right in 6, 6 and 6 of 6 (mark 100%). That passes.", "Undoped oxides' lattice constants at room temperature, in r²SCAN+rVV10, PBEsol and the LDA: 12 values are off by a mean 0.2%, 0.3% and 1.2%, or with signs −0.2%, −0.3% and −1.2% (mark 0.5%). That passes.", "Undoped oxides' optical permittivity, which for the first method is PBEsol's on its structure, in r²SCAN+rVV10, PBEsol and the LDA: 7 values are off by a mean 15%, 16% and 15%, or with signs 15%, 16% and 15% (mark 10%). That misses.", "Undoped oxides' gaps, mostly optical ones, in HSE06, the dielectric-dependent hybrid, r²SCAN+rVV10, PBEsol and the LDA: 18 values are off by a mean 8%, 6%, 29%, 42% and 40%, or with signs −2.6%, 3.0%, −29%, −42% and −40% (mark 10%); 11 changes are off by 38%, 20%, 38%, 48% and 43% of their mean size (mark 50%); the sign is right in 10, 11, 10, 9 and 10 of 11 (mark 80%). That passes.", "A ferroelectric cell's permittivity is that of one frozen domain. So a dopant or strain that makes it more polar can lower it here, and yet raise it at room temperature, by bringing the Curie point nearer. No such permittivity has a check against measurements.", "A finer k-mesh moved a soft mode's force constant by up to 0.1 eV/Å² in rutile, anatase and SrTiO₃, which is about 3% of a permittivity of 100, and 30% of one of 1,000. Equivalent axes can differ by as much. Four cases were repeated whole on finer meshes, which moved their gaps by under 1%.", "In the first 63 repeats in Quantum ESPRESSO, with other potentials, PBEsol's 1/ε differed by a median 3%. Soft crystals differed more: KTaO₃'s permittivity was about 330 here and 2,500 there, and BaO's 109 and 75.", "The learned potential slightly favours polar forms. Of the first 135 cells that were searched again from another seed, two ended lower, by 1 and 4 meV per formula unit. "], "doubts": ["Some of these results are doubtful; see the notes after them."], "static_permittivity_normal_to_the_film": {"r²SCAN+rVV10": 41.8, "PBEsol": 45.1, "LDA": 77.3}, "static_permittivity_along_a_b_c": {"r²SCAN+rVV10": [42.5, 42.5, 41.8], "PBEsol": [45.8, 45.8, 45.1], "LDA": [79.8, 79.8, 77.3]}, "mean_static_permittivity": {"r²SCAN+rVV10": 42.3, "PBEsol": 45.6, "LDA": 78.9}, "principal_static_permittivities": {"r²SCAN+rVV10": [28.0, 48.9, 49.8], "PBEsol": [30.8, 52.5, 53.4], "LDA": [52.0, 91.4, 93.4]}, "optical_permittivity_along_a_b_c": {"PBEsol on the r²SCAN+rVV10 structure": [5.52, 5.52, 5.5], "PBEsol": [5.57, 5.57, 5.55], "LDA": [5.86, 5.86, 5.83]}, "normal to the film": {"static_permittivity's_numerical_range": {"r²SCAN+rVV10": [41.2, 42.4], "PBEsol": [44.4, 45.8], "LDA": [75.3, 79.4]}, "permittivity_between_fields_of_±1_MV_per_cm": {"r²SCAN+rVV10": 44.4, "PBEsol": 48.6, "LDA": 266}, "polarisation_gained_in_each_field_uC_per_cm2": {"r²SCAN+rVV10": [3.19, 4.5], "PBEsol": [3.41, 5.03], "LDA": [5.07, 41.89]}, "energy_stored_in_each_field_J_per_cm3": {"r²SCAN+rVV10": [1.52, 2.43], "PBEsol": [1.63, 2.76], "LDA": [2.3, 2.38]}}, "soft_mode_along_a_b_c_per_cm": {"r²SCAN+rVV10": [209, 209, 211], "PBEsol": [201, 201, 203], "LDA": [154, 154, 155]}, "its_share_of_the_ions'_permittivity": {"r²SCAN+rVV10": [0.72, 0.72, 0.71], "PBEsol": [0.72, 0.72, 0.71], "LDA": [0.75, 0.75, 0.71]}, "the_cell's_lowest_and_highest_optical_vibration_per_cm": {"PBEsol": [109, 888]}, "gap_eV": {"r²SCAN+rVV10": 2.61, "PBEsol": 2.15, "LDA": 1.92, "HSE06": 3.57, "dielectric-dependent hybrid": 3.73}, "dielectric-dependent_hybrid's_share_of_exact_exchange": 0.181, "space_group": {"r²SCAN+rVV10": "R3m, with a polar distortion", "PBEsol": "R3m, with a polar distortion", "LDA": "R3m, with a polar distortion"}, "a_b_c_A": {"r²SCAN+rVV10": [4.007, 4.007, 4.007], "PBEsol": [4.005, 4.005, 4.005], "LDA": [3.964, 3.964, 3.964]}, "angles_deg": {"r²SCAN+rVV10": [89.9, 90.1, 90.0], "PBEsol": [89.9, 90.1, 90.0], "LDA": [89.9, 90.1, 90.0]}, "volume_per_formula_unit_A3": {"r²SCAN+rVV10": 64.34, "PBEsol": 64.23, "LDA": 62.29}, "mean_polar_shift_of_Nb_along_a_b_c_A": {"r²SCAN+rVV10": [-0.106, 0.106, 0.106], "PBEsol": [-0.103, 0.103, 0.103], "LDA": [-0.079, 0.079, 0.079]}, "polarisation_of_the_ions'_shifts_by_formal_charges_uC_per_cm2": {"r²SCAN+rVV10": 25.5, "PBEsol": 24.9, "LDA": 19.8}, "mean_angle_at_the_anions_that_join_octahedra_deg": {"r²SCAN+rVV10": 171.6, "PBEsol": 171.8, "LDA": 173.4}, "as_a_film": {"normal_along_a_b_c": [0.0, 0.0, 1.0], "mean_stress_in_the_plane_GPa": {"r²SCAN+rVV10": 0.0, "PBEsol": 0.0, "LDA": 0.0}, "energy_over_the_stress-free_cell_meV_per_formula_unit": {"r²SCAN+rVV10": 0.1, "PBEsol": 0.0, "LDA": 0.0}}, "what_explains_them_in_r²SCAN+rVV10": {"by_element": {"K": {"mean_bond_A": 2.828, "shortest_bond_A": 2.753, "coordination": 11.8, "largest_shift_A": 0.1, "mean_PBEsol_born_charge_along_a_b_c_e": [1.16, 1.16, 1.16]}, "Nb": {"mean_bond_A": 1.969, "shortest_bond_A": 1.898, "coordination": 5.4, "largest_shift_A": 0.18, "mean_PBEsol_born_charge_along_a_b_c_e": [7.99, 7.99, 7.97]}, "O": {"largest_shift_A": 0.01, "mean_PBEsol_born_charge_along_a_b_c_e": [-3.05, -3.05, -3.04]}}, "framework's_bonds": {"ideal": 24, "lost": 0, "new": 0}, "valence_edge": {"over_the_mean_potential_at_the_oxygen_cores_eV": 122.28, "elements'_shares": {"O": 1.0}}, "conduction_edge": {"over_the_mean_potential_at_the_oxygen_cores_eV": 124.89, "elements'_shares": {"Nb": 0.84, "O": 0.15}}}, "changes": {"from": "perovskite KNbO₃, stress-free", "1000 over the mean static permittivity": {"r²SCAN+rVV10": -0.1, "PBEsol": -0.1, "LDA": 0.0, "methods_agree_on_the_sign": "too close to tell"}, "the gap, in eV": {"r²SCAN+rVV10": 0.0, "PBEsol": 0.0, "LDA": 0.0, "HSE06": 0.0, "dielectric-dependent hybrid": 0.0, "methods_agree_on_the_sign": "too close to tell"}}, "wholly_in_r²SCAN+rVV10": {"method": "The same structure and force constants, with r²SCAN+rVV10's own optical permittivity and Born charges, from finite fields on a k-mesh of their own. In tests in PBEsol, such meshes made the optical permittivity 2 to 3% too low.", "static_permittivity_along_a_b_c": [41.1, 41.1, 40.2], "optical_permittivity_along_a_b_c": [4.97, 4.97, 4.93]}, "r²SCAN+rVV10_structure": {"cell_A": [[4.007, 4.007, 0.0], [4.007, -4.007, 0.0], [0.017, -0.017, -8.014]], "fractional_positions": {"K": "0.0000 0.9934 0.4967; 0.0000 0.9934 0.9967; 0.5000 0.4934 0.4967; 0.5000 0.4934 0.9967", "Nb": "0.0000 0.4818 0.7409; 0.0000 0.4818 0.2409; 0.5000 0.9818 0.7409; 0.5000 0.9818 0.2409", "O": "0.0000 0.5077 0.5048; 0.0000 0.5077 0.0048; 0.2490 0.2585 0.7538; 0.5000 0.0077 0.5048; 0.2490 0.2585 0.2538; 0.5000 0.0077 0.0048; 0.2510 0.7585 0.7538; 0.2510 0.7585 0.2538; 0.7510 0.2585 0.7538; 0.7490 0.7585 0.7538; 0.7510 0.2585 0.2538; 0.7490 0.7585 0.2538"}}, "notes_on_the_results": {"doubts": ["In the LDA a field of 1 MV/cm seems to switch the cell to another polarisation or form, which may even lie slightly lower, so the permittivity between the fields includes that jump, and may not be reversible.", "In r²SCAN+rVV10, PBEsol and the LDA the cell is polar, so its permittivity may be a frozen ferroelectric's, and far from that at room temperature."]}, "run_times": ["a search with the learned potential PET-MAD, 2 runs (20 atoms): 56 to 110 s each on 16 vCPUs (AMD EPYC, Intel Xeon).", "PBEsol relaxation in VASP, 10 runs (20 atoms): 113 to 534 s each on 16 vCPUs (AMD EPYC, Intel Xeon).", "PBEsol forces on displaced atoms in VASP, 4 runs (20 atoms): 489 to 854 s each on 16 vCPUs (AMD EPYC, Intel Xeon).", "r²SCAN+rVV10 relaxation in VASP, 3 runs (20 atoms): 691 to 1,376 s each on 16 vCPUs (AMD EPYC, Intel Xeon).", "PBEsol permittivity and Born charges by perturbation theory in VASP, 4 runs (20 atoms): 588 to 769 s each on 16 vCPUs (AMD EPYC, Intel Xeon).", "r²SCAN+rVV10 forces on displaced atoms in VASP, 4 runs (20 atoms): 741 to 926 s each on 16 vCPUs (AMD EPYC, Intel Xeon).", "r²SCAN+rVV10 relaxation under constant forces in VASP, 4 runs (20 atoms): 735 to 1,081 s each on 16 vCPUs (AMD EPYC).", "PBEsol relaxation under constant forces in VASP, 4 runs (20 atoms): 196 to 232 s each on 16 vCPUs (AMD EPYC).", "LDA relaxation in VASP, 4 runs (20 atoms): 263 to 500 s each on 16 vCPUs (AMD EPYC, Intel Xeon).", "LDA forces on displaced atoms in VASP, 2 runs (20 atoms): 487 to 559 s each on 16 vCPUs (AMD EPYC).", "LDA permittivity and Born charges by perturbation theory in VASP, 2 runs (20 atoms): 540 to 656 s each on 16 vCPUs (AMD EPYC).", "LDA relaxation under constant forces in VASP, 4 runs (20 atoms): 178 to 483 s each on 16 vCPUs (AMD EPYC).", "r²SCAN+rVV10 levels on a fine mesh in VASP (20 atoms): 561 s on 16 vCPUs (AMD EPYC).", "PBEsol levels on a fine mesh in VASP, 3 runs (20 atoms): 200 to 246 s each on 16 vCPUs (AMD EPYC, Intel Xeon).", "LDA levels on a fine mesh in VASP (20 atoms): 146 s on 16 vCPUs (AMD EPYC).", "HSE06 single point in VASP, 2 runs (20 atoms): 338 to 429 s each on 32 vCPUs (AMD EPYC).", "dielectric-dependent hybrid single point in VASP (20 atoms): 342 s on 32 vCPUs (Intel Xeon).", "r²SCAN+rVV10 permittivity and Born charges in finite fields in VASP (20 atoms): 1,279 s on 32 vCPUs (Intel Xeon)."]}